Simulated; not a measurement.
{"formula": "LaMn4Si2", "space_group": "Cmmm", "property": "altermagnetism and spin splitting", "method": {"name": "r²SCAN", "program": "dft", "known_error": "Its classing of a given order agreed with a second analysis for all 137 antiferromagnets in our tests, so it is as sure as the calculated order and structure."}, "notes": ["These values belong to the calculated collinear order, which may well not be the real one, and another order would have others.", "The remaining notes are on the crystal's structure and ground state.", "r²SCAN can give a metal moments that are too large, or that the real one lacks, and can choose the wrong order.", "r²SCAN's large moments on Mn made several metals' volumes over 5% too large in our tests."], "caution": "The crystal's structure or ground state is in some doubt; see the notes after the results.", "structure": {"cell": {"a": 4.171, "b": 14.287, "c": 4.173}, "sites": [["La", "2a", 0, 0, 0], ["Mn", "4i", 0, 0.3092, 0], ["Mn", "4j", 0, 0.1921, 0.5], ["Si", "4j", 0, 0.4129, 0.5]], "relaxed_in": "r²SCAN", "starting_structure": "a calculated one from the Alexandria database"}, "values": {"is_altermagnet": false, "largest_spin_moment_within_a_sphere_μB": 3.75}, "ground_state": {"method": "r²SCAN", "program": "dft", "energy_above_hull_meV_per_atom": 41, "magnetic_order": "antiferromagnetic"}, "notes_on_the_results": {"notes": ["In the calculated order, spins are opposed in all of the Mn2–Mn2 pairs at 2.66 Å and in all of the Mn1–Mn2 pairs at 2.67 Å. An element's sites are numbered as they come in the structure. The real crystal's pattern can be another.", "It isn't an altermagnet, since a translation takes one spin's atoms to the other's, which makes the two spins' bands the same at every k-point. None of the orders that were searched is one.", "The remaining notes are on the crystal's structure and ground state.", "Against the structure on which the magnetic orders were first compared, the lowest one's relaxation strains the crystal by up to 2.7% and shifts atoms by up to 0.06 Å."]}}